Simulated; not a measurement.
{"formula": "BaCaAu2In2", "space_group": "P-3m1", "property": "optical response and colour of a metal", "method": {"name": "r²SCAN", "program": "dft", "known_error": "In our tests on 21 metals, its reflectance near 633 nm missed the measured one by 4 percentage points in the median, but by 19 to 28 in copper, TiN and AuAl₂, and in an earlier test by 38 in VN."}, "notes": ["The spectrum is that of independent particles, without local fields or spin–orbit coupling. The free electrons' damping isn't calculated, but taken as 0.1 eV. The transitions between bands are smeared by 0.1 eV, and their lifetimes, which would smooth peaks and dips, are left out.", "A reflectance is a flat surface's at normal incidence, and the colour is that of its mirror reflection in daylight. They and ε are means over polarisations. The film is free-standing and has that mean ε, and the sunlight is AM1.5G. The sphere is far smaller than the wavelength, and a value for a range is a mean over photon energy. The dip is the lowest clear local minimum from 390 to 750 nm, and its place is only rough.", "r²SCAN puts the filled d bands of Au too high, so any transitions from them begin too low, in a true metal by some tenths of an eV.", "The lowest plasmon is taken as the first energy at which ε₁ rises through zero with an ε₂ under 2, or under 5 if that zero is sharp. The strongest peak of energy loss can lie far higher."], "structure": {"cell": {"a": 4.871, "c": 8.042}, "sites": [["Ba", "1a", 0, 0, 0], ["Ca", "1b", 0, 0, 0.5], ["Au", "2d", "1/3", "2/3", 0.3081], ["In", "2d", "1/3", "2/3", 0.6966]], "relaxed_in": "r²SCAN", "starting_structure": "a calculated one from the Alexandria database"}, "values": {"unscreened_plasma_energy_of_free_electrons_eV": 3.9, "least_unscreened_plasma_energy_over_polarisations_eV": 2.01, "polarisation_of_plasmon_and_onset": "across c", "lowest_plasmon_eV": 7.87, "interband_onset_eV": null, "reflectance_percent": {"450 nm": 54, "550 nm": 63, "633 nm": 56, "650 nm": 56}, "permittivity_at_633_nm": {"ε1": -4.2, "ε2": 18}, "dip_in_reflectance": {"wavelength_nm": 650, "reflectance_percent": 56}, "interband_ε2": {"0.5 eV": 31, "0.75 eV": 20, "1 eV": 15, "1.25 eV": 20, "1.5 eV": 26, "2 eV": 17, "3 eV": 6.2, "5 eV": 5.7}, "plasmonic_quality_−ε1/ε2_at_633_nm": 0.24, "colour_CIELAB": {"L*": 82, "a*": -6, "b*": 7, "C*": 9}, "sunlight_absorbed_by_an_opaque_piece_percent": 43, "daylight_through_a_10_nm_film_percent": 32, "width_of_hyperbolic_range_eV": 0.0, "absorption_of_a_small_sphere_in_water_um2_per_um3": {"400 to 700 nm": 29, "700 to 1350 nm": 5.8}, "mean_interband_ε2_from_800_to_2500_nm": 22}, "ground_state": {"method": "r²SCAN", "program": "dft", "energy_above_hull_meV_per_atom": 24, "magnetic_order": "none"}, "notes_on_the_results": {"notes": ["The free electrons' plasma energy is 3.90 eV (4.6 across c and 2.0 along c). The plasmon is given for light polarised across c, where the crystal conducts best. That polarisation's ε₁ first rises through zero at 1.14 eV, but with an ε₂ of 20 that is too damped to count as a plasmon. The lowest zero that is sharp, or has little loss, is the plasmon at 7.87 eV. By axis, the lowest plasmons are: 7.87 eV (a zero at 1.14 eV is too damped) across c and none under 8 eV (a zero at 0.40 eV is too damped) along c.", "Up to 8 eV, the mean ε₂ of the transitions between bands has local peaks of 28 at 1.4 eV and 8.9 at 3.8 eV. For light polarised across c, the ε₂ of the transitions between bands is already over 1 at 0.3 eV, the lowest energy that is looked at, so no onset is given. A clear window, in which it stays under 1 just above the plasmon, is looked for only where the plasmon lies under 5 eV.", "At 633 nm, by axis, ε is −7.8 + 20i across c and 3.1 + 13i along c. Depending on the polarisation, it reflects 62% across c and 43% along c, a contrast of 19 points.", "Between 0.5 and 5 eV, a small sphere of it in water absorbs with its most prominent peak at 2.92 eV, where its cross-section for each volume is 62 μm² per μm³ and ε is −2.9 + 3.7i for the polarisation that absorbs most. By 5 eV that cross-section has risen further, to 78. The sphere's plasmon needs ε₁ near −3.5 and a small ε₂.", "From 1.37 eV to 2.22 eV, ε₁ is negative for one polarisation and positive for another, and that is the widest of several such stretches. But to count as hyperbolic it has to be larger in size than ε₂ in both, and no such range is 0.05 eV wide. Within that stretch it comes nearest at 1.50 eV, where ε is −7.8 + 27i across c and 8.4 + 26i along c."]}, "run_times": {"this_property": ["r²SCAN single point with independent-particle optics (6 atoms, 450 k-points, 100 bands, k·p interpolation between the k-points): 69 s on 4 vCPUs (AMD EPYC)."]}}